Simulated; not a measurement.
{"formula": "CsHF2", "space_group": "I4/mcm", "property": "surface energy and band edges", "of": {"face": "(1 0 1)", "termination": "half a plane of Cs, with F at 0.57 Å beneath it as cut"}, "method": {"name": "r²SCAN on a slab, with HSE06 for the band edges that are marked so", "program": "dft", "known_error": "In our tests on ten faces, ionisation energies were on average 0.4 eV off in HSE06 and 0.8 in r²SCAN, and up to 1.1 and 1.7 too low (MgO), and seven faces' affinities 0.3 and 0.4 eV off on average, and up to 0.9 and 1.2; the surface energy is untested."}, "notes": ["The cut leaves half of one plane on each side, and a face that ends in a whole plane can have very different values.", "The cut breaks 19.8 Cs–F (3.09 Å) bonds per nm², for the two new faces together.", "The slab is bare and stoichiometric. A learned potential (PET-OMat) chose its cut and starting positions, from which r²SCAN relaxed it, with its middle held. A reconstruction may have been missed.", "The remaining notes are on the crystal's structure and ground state.", "The gap of a halide in r²SCAN is typically 25 to 35% too narrow, by our tests."], "caution": "Some of these results are doubtful; see the notes after them.", "values": {"surface_energy_J_per_m2": 0.23, "ionisation_energy_eV": 7.15, "electron_affinity_eV": -0.18, "ionisation_energy_hse06_eV": 8.21, "electron_affinity_hse06_eV": -0.41, "tensile_surface_stress_averaged_over_directions_N_per_m": 0.1, "outer_atoms_move_out_from_slab_middle_A": {"Cs": -0.06}}, "structure": {"cell": {"a": 6.116, "c": 7.815}, "sites": [["Cs", "4a", 0, 0, 0.25], ["H", "4d", 0, 0.5, 0], ["F", "8h", 0.1316, 0.6316, 0]], "relaxed_in": "r²SCAN", "starting_structure": "a calculated one from the Materials Project", "slab": {"atoms": 80, "thickness_A": 24.1, "surface_cell": {"a": 6.12, "b": 9.92, "gamma": 90.0}}}, "ground_state": {"method": "r²SCAN", "program": "dft", "energy_above_hull_meV_per_atom": 0, "magnetic_order": "none"}, "notes_on_the_results": {"notes": ["The gap is wider than any in our tests, so the band edges may be off by more than in those."]}, "run_times": {"this_property": ["The learned potential PET-OMat, first guess at the structure, which DFT may not use (8 atoms): 10 s on 4 vCPUs (Intel Xeon).", "The learned potential PET-OMat, screening and relaxations of candidate slabs, 3 runs (at most 128 atoms): from 75 s (1 face) to 6.8 min (13 faces) on 16 vCPUs (AMD EPYC), summing to 9.6 min.", "r²SCAN relaxation in a fixed cell, 3 runs (cell with vacuum): from 35 s (32 atoms, 9 k-points, 5 steps) to 2.1 min (48 atoms, 6 k-points, 7 steps) on 4 vCPUs (Intel Xeon 6975P-C), summing to 3.5 min.", "r²SCAN relaxation in a fixed cell, 3 runs (cell with vacuum): from 14 s (48 atoms, 9 k-points, 4 steps) to 42 s (80 atoms, 6 k-points, 5 steps) on 16 vCPUs (AMD EPYC), summing to 74 s.", "r²SCAN single point, 9 runs: from 2 s (8 atoms, 96 k-points) to 90 s (32 atoms, 12 k-points, cell with vacuum) on 4 vCPUs, summing to 4.8 min.", "r²SCAN single point, 3 runs (12 k-points, cell with vacuum): from 12 s (48 atoms) to 34 s (80 atoms) on 16 vCPUs, summing to 67 s.", "r²SCAN single point with band energies, 3 runs (12 k-points, cell with vacuum): from 33 s (48 atoms, bands at 16 k-points) to 69 s (80 atoms, bands at 14 k-points) on 16 vCPUs (AMD EPYC), summing to 2.3 min.", "r²SCAN single point with band energies, 2 runs (8 atoms, bands at 1 k-point): 5 s (45 k-points) and 5 s (75 k-points) on 4 vCPUs (Intel Xeon).", "HSE06 single point with band energies (8 atoms, 45 k-points, bands at 3 k-points): 7 s on 16 vCPUs (Intel Xeon).", "HSE06 single point, 3 runs (cell with vacuum): from 24 s (32 atoms, 4 k-points) to 43 s (48 atoms, 4 k-points) on 16 vCPUs, summing to 99 s.", "Together these used 4.8 vCPU-hours.", "These runs were for 3 cuts of its faces together."]}}